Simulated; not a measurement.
{"formula": "C15H18Br3ClO3", "space_group": "C2", "property": "electric field gradients and quadrupole couplings", "method": {"name": "r²SCAN+rVV10", "program": "dft", "known_error": "In our tests on 74 crystals, 83 quadrupole couplings of various elements lay typically 10% from the measured ones, and within 25% four times in five, though small ones can be far off."}, "notes": ["The gradients are for atoms at rest. Vzz is the tensor's principal value of largest size. A coupling is the size of eQVzz/h, for the isotope's tabulated quadrupole moment Q (Stone, IAEA, INDC(NDS)-0833, 2021). A site's number counts its element's sites in the structure's order.", "Our tests had no ²H. Where water or a CH₃, NH₃ or NH₄ group turns, a measured coupling is an average, and can be far smaller.", "The remaining notes are on the crystal's structure and ground state.", "In a crystal of molecules, the gap in r²SCAN+rVV10 was typically 35 to 45% narrower than by G₀W₀ in our tests."], "caution": "Some of these results are doubtful; see the notes after them.", "structure": {"cell": {"a": 17.321, "b": 5.576, "c": 19.301, "beta": 112.14}, "sites": [["C", "4c", 0.0241, 0.0225, 0.3254], ["C", "4c", 0.0462, 0.0384, 0.2556], ["C", "4c", 0.0558, 0.7877, 0.2273], ["C", "4c", 0.0754, 0.5784, 0.1149], ["C", "4c", 0.1014, 0.7754, 0.1732], ["C", "4c", 0.101, 0.1143, 0.3891], ["C", "4c", 0.1673, 0.1524, 0.355], ["C", "4c", 0.1847, 0.3902, 0.6998], ["C", "4c", 0.1991, 0.7749, 0.6359], ["C", "4c", 0.2017, 0.5, 0.6344], ["C", "4c", 0.2212, 0.1781, 0.0486], ["C", "4c", 0.2292, 0.3562, 0.3848], ["C", "4c", 0.2297, 0.3749, 0.8412], ["C", "4c", 0.2446, 0.9154, 0.2246], ["C", "4c", 0.2472, 0.022, 0.1021], ["H", "4c", -0.0002, 0.1377, 0.21], ["H", "4c", 0.0119, 0.6043, 0.0748], ["H", "4c", 0.0108, 0.8383, 0.3362], ["H", "4c", 0.0307, 0.1289, 0.6808], ["H", "4c", 0.0796, 0.4039, 0.1419], ["H", "4c", 0.087, 0.6651, 0.2733], ["H", "4c", 0.0969, 0.9497, 0.1454], ["H", "4c", 0.1176, 0.5791, 0.0849], ["H", "4c", 0.1235, 0.9974, 0.4377], ["H", "4c", 0.1284, 0.4782, 0.7005], ["H", "4c", 0.155, 0.4328, 0.5824], ["H", "4c", 0.1698, 0.2001, 0.6898], ["H", "4c", 0.1956, 0.2108, 0.8415], ["H", "4c", 0.2047, 0.5309, 0.3621], ["H", "4c", 0.2056, 0.8412, 0.691], ["H", "4c", 0.2153, 0.0923, 0.2188], ["H", "4c", 0.2444, 0.8313, 0.959], ["H", "4c", 0.2482, 0.3605, 0.4456], ["O", "4c", 0.1208, 0.1814, 0.2774], ["O", "4c", 0.1861, 0.7339, 0.2225], ["O", "4c", 0.2178, 0.9425, 0.3683], ["Br", "4c", 0.0593, 0.6603, 0.8145], ["Br", "4c", 0.0744, 0.4171, 0.4287], ["Br", "4c", 0.1124, 0.1504, 0.9713], ["Cl", "4c", 0.1, 0.8885, 0.5728]], "relaxed_in": "r²SCAN+rVV10", "starting_structure": "a measured one from the Crystallography Open Database"}, "values": {"sites": {"C1": {"Vzz_1e21_V_per_m2": 1.35, "asymmetry": 0.79}, "C2": {"Vzz_1e21_V_per_m2": 3.81, "asymmetry": 0.35}, "C3": {"Vzz_1e21_V_per_m2": 4.43, "asymmetry": 0.16}, "C4": {"Vzz_1e21_V_per_m2": 0.82, "asymmetry": 0.34}, "C5": {"Vzz_1e21_V_per_m2": 3.69, "asymmetry": 0.34}, "C6": {"Vzz_1e21_V_per_m2": 4.26, "asymmetry": 0.32}, "C7": {"Vzz_1e21_V_per_m2": -3.36, "asymmetry": 0.68}, "C8": {"Vzz_1e21_V_per_m2": -0.67, "asymmetry": 0.88}, "C9": {"Vzz_1e21_V_per_m2": 4.5, "asymmetry": 0.17}, "C10": {"Vzz_1e21_V_per_m2": 4.02, "asymmetry": 0.4}, "C11": {"Vzz_1e21_V_per_m2": 3.27, "asymmetry": 0.63}, "C12": {"Vzz_1e21_V_per_m2": -1.19, "asymmetry": 0.87}, "C13": {"Vzz_1e21_V_per_m2": 2.12, "asymmetry": 0.27}, "C14": {"Vzz_1e21_V_per_m2": 3.45, "asymmetry": 0.54}, "C15": {"Vzz_1e21_V_per_m2": -3.46, "asymmetry": 0.09}, "H1": {"Vzz_1e21_V_per_m2": 2.62, "asymmetry": 0.05, "isotope": "2H", "quadrupole_coupling_size_MHz": 0.181, "highest_NQR_line_MHz": 0.138}, "H2": {"Vzz_1e21_V_per_m2": 2.81, "asymmetry": 0.03, "isotope": "2H", "quadrupole_coupling_size_MHz": 0.194, "highest_NQR_line_MHz": 0.147}, "H3": {"Vzz_1e21_V_per_m2": 2.73, "asymmetry": 0.03, "isotope": "2H", "quadrupole_coupling_size_MHz": 0.188, "highest_NQR_line_MHz": 0.143}, "H4": {"Vzz_1e21_V_per_m2": 2.82, "asymmetry": 0.03, "isotope": "2H", "quadrupole_coupling_size_MHz": 0.195, "highest_NQR_line_MHz": 0.148}, "H5": {"Vzz_1e21_V_per_m2": 2.81, "asymmetry": 0.03, "isotope": "2H", "quadrupole_coupling_size_MHz": 0.194, "highest_NQR_line_MHz": 0.147}, "H6": {"Vzz_1e21_V_per_m2": 2.7, "asymmetry": 0.01, "isotope": "2H", "quadrupole_coupling_size_MHz": 0.187, "highest_NQR_line_MHz": 0.141}, "H7": {"Vzz_1e21_V_per_m2": 2.57, "asymmetry": 0.06, "isotope": "2H", "quadrupole_coupling_size_MHz": 0.178, "highest_NQR_line_MHz": 0.136}, "H8": {"Vzz_1e21_V_per_m2": 2.81, "asymmetry": 0.03, "isotope": "2H", "quadrupole_coupling_size_MHz": 0.194, "highest_NQR_line_MHz": 0.147}, "H9": {"Vzz_1e21_V_per_m2": 2.74, "asymmetry": 0.02, "isotope": "2H", "quadrupole_coupling_size_MHz": 0.189, "highest_NQR_line_MHz": 0.143}, "H10": {"Vzz_1e21_V_per_m2": 2.66, "asymmetry": 0.03, "isotope": "2H", "quadrupole_coupling_size_MHz": 0.184, "highest_NQR_line_MHz": 0.139}, "H11": {"Vzz_1e21_V_per_m2": 2.6, "asymmetry": 0.05, "isotope": "2H", "quadrupole_coupling_size_MHz": 0.179, "highest_NQR_line_MHz": 0.137}, "H12": {"Vzz_1e21_V_per_m2": 2.79, "asymmetry": 0.03, "isotope": "2H", "quadrupole_coupling_size_MHz": 0.193, "highest_NQR_line_MHz": 0.146}, "H13": {"Vzz_1e21_V_per_m2": 2.79, "asymmetry": 0.05, "isotope": "2H", "quadrupole_coupling_size_MHz": 0.193, "highest_NQR_line_MHz": 0.147}, "H14": {"Vzz_1e21_V_per_m2": 2.72, "asymmetry": 0.03, "isotope": "2H", "quadrupole_coupling_size_MHz": 0.188, "highest_NQR_line_MHz": 0.142}, "H15": {"Vzz_1e21_V_per_m2": 2.68, "asymmetry": 0.05, "isotope": "2H", "quadrupole_coupling_size_MHz": 0.185, "highest_NQR_line_MHz": 0.141}, "H16": {"Vzz_1e21_V_per_m2": 2.55, "asymmetry": 0.04, "isotope": "2H", "quadrupole_coupling_size_MHz": 0.176, "highest_NQR_line_MHz": 0.134}, "H17": {"Vzz_1e21_V_per_m2": 2.88, "asymmetry": 0.08, "isotope": "2H", "quadrupole_coupling_size_MHz": 0.199, "highest_NQR_line_MHz": 0.153}, "H18": {"Vzz_1e21_V_per_m2": 2.72, "asymmetry": 0.04, "isotope": "2H", "quadrupole_coupling_size_MHz": 0.188, "highest_NQR_line_MHz": 0.143}, "O1": {"Vzz_1e21_V_per_m2": 17.4, "asymmetry": 0.95, "isotope": "17O", "quadrupole_coupling_size_MHz": 10.8, "highest_NQR_line_MHz": 2.88}, "O2": {"Vzz_1e21_V_per_m2": -18.6, "asymmetry": 0.95, "isotope": "17O", "quadrupole_coupling_size_MHz": 11.5, "highest_NQR_line_MHz": 3.06}, "O3": {"Vzz_1e21_V_per_m2": 18.3, "asymmetry": 0.98, "isotope": "17O", "quadrupole_coupling_size_MHz": 11.3, "highest_NQR_line_MHz": 3.01}, "Br1": {"Vzz_1e21_V_per_m2": 70.7, "asymmetry": 0.03, "isotope": "79Br", "quadrupole_coupling_size_MHz": 528, "highest_NQR_line_MHz": 264}, "Br2": {"Vzz_1e21_V_per_m2": 73.4, "asymmetry": 0.03, "isotope": "79Br", "quadrupole_coupling_size_MHz": 548, "highest_NQR_line_MHz": 274}, "Br3": {"Vzz_1e21_V_per_m2": 77.2, "asymmetry": 0.08, "isotope": "79Br", "quadrupole_coupling_size_MHz": 576, "highest_NQR_line_MHz": 288}, "Cl": {"Vzz_1e21_V_per_m2": 34.9, "asymmetry": 0.02, "Vzz_axis": "towards a neighbouring C", "isotope": "35Cl", "quadrupole_coupling_size_MHz": 69.0, "highest_NQR_line_MHz": 34.5}}}, "ground_state": {"method": "r²SCAN+rVV10", "program": "dft", "energy_above_hull_meV_per_atom": 248, "magnetic_order": "none"}, "notes_on_the_results": {"notes": ["Among the atoms of Cl, Vzz lies along 2 different directions.", "By Löwdin's projections, Cl's p orbital along the axis of Vzz holds 1.29 electrons, and the two across it 1.96 each on average. These counts move charge from anions to cations, so they compare only between sites with like neighbours, and to about 0.03 electron. In our tests such counts followed large changes of a gradient, but not always those of about 10%.", "Where the asymmetry is near 1, Vzz's sign and axis say little."]}, "run_times": {"this_property": ["r²SCAN+rVV10 single point with electric field gradients (80 atoms, 54 k-points): 42 s on 16 vCPUs (Intel Xeon).", "r²SCAN+rVV10 single point (80 atoms, 54 k-points): 55 s on 16 vCPUs (AMD EPYC).", "Together these used 26 vCPU-minutes."]}}